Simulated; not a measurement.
{"material": "Ti(0001) on Ni₂Si(210) (Co₂Si structure)", "family": "metal films on ceramics with which they would react", "design": {"metal": "Ti(0001)", "substrate": "Ni2Si(210)"}, "interface": "Ti(0001) on Ni₂Si(210) (Co₂Si structure)", "metal_structure": "hcp", "model": "A clean film on a clean face, at 0 K. It is strained to a common cell with at least six of its atoms to a layer, and never to a smaller one or a multiple of that, even where the two lattices match, so it usually meets the face at many different sites. The work of adhesion is the work to part them, or twice the metal's surface energy if that is less. The contact angle follows from it by the Young–Dupré equation.", "method": "r²SCAN+rVV10 with PAW at 450 eV, in the DFT code. The learned potential PET-MAD searched for the face's reconstruction and the film's placing, and DFT relaxed the lowest that it found, with the ceramic's lower half held and the film's outer layers rigid. There is no dipole correction. Each material's crystal and surface energy, and an insulator's band edges, were calculated once beforehand, and aren't among this design's timed runs.", "check_against_measurements": {"summary": "This method failed its check. On 45 pairs that would react, changes in the work of adhesion were 1.3 J/m² from those of liquid drops, mostly read at second hand, where 0.45 was allowed and predicting none gives 0.94. Under half of the large changes had the right sign. The drops' works were divided by 0.78, for temperature. A real drop lies on the products of its reaction, while this film lies on the unreacted crystal. The angle was not scored, and the height and any barrier are unchecked.", "properties": {}}, "warnings": ["To fit the cell, the film is strained by over 7% in one direction, far more than a thick film would hold. The work to part is that strained film's, while the metal's surface energy, which sets the contact angle and caps the work of adhesion, is the unstrained one."], "work_of_adhesion_J_per_m2": 4.67, "work_to_part_J_per_m2": 4.67, "work_to_part_before_sides_relax_J_per_m2": 5.03, "work_to_part_by_PET_MAD_J_per_m2": 4.24, "given_back_as_sides_relax_J_per_m2": {"film": 0.13, "ceramic": 0.22}, "contact_angle_degrees": 20, "metal_surface_energy_J_per_m2": 2.4, "ceramic_surface_energy_mean_of_both_faces_J_per_m2": 2.19, "first_layer_above_highest_ceramic_atom_angstrom": 1.87, "first_layer_to_nearest_ceramic_atom": {"Ti–Si": {"least_angstrom": 2.47, "mean_angstrom": 2.77, "film_atoms": 16, "film_atoms_near_the_least": 12, "near_means_within_angstrom": 0.35}, "Ti–Ni": {"least_angstrom": 2.4, "mean_angstrom": 2.54, "film_atoms": 16, "film_atoms_near_the_least": 15, "near_means_within_angstrom": 0.35}}, "in_the_top_angstrom_of_a_cell_of_the_bare_face": "4 Si and 8 Ni", "area_angstrom2": 124.1, "film_principal_strains": [0.0839, -0.0362], "angle_as_laid_between_film_shortest_in_plane_bond_and_face_shortest_repeat_degrees": 10.3, "k_mesh": [3, 3, 1], "crystals": ["Ni₂Si is indexed in Pnma, with a = 4.908 Å, b = 3.693 Å, c = 6.997 Å, as DFT relaxed it. It started from the Crystallography Open Database's entry 2310985, which PET-MAD relaxed first."], "structure_relaxed_by_PET_MAD": {"cell_angstrom": [[-8.869, 6.997, 0.0], [-8.869, -6.997, 0.0], [0.0, 0.0, 28.694]], "elements": ["Si", "Si", "Si", "Si", "Ni", "Ni", "Ni", "Ni", "Ni", "Ni", "Ni", "Ni", "Ni", "Ni", "Ni", "Ni", "Ni", "Ni", "Ni", "Ni", "Si", "Si", "Si", "Si", "Si", "Si", "Si", "Si", "Ni", "Ni", "Ni", "Ni", "Ni", "Ni", "Ni", "Ni", "Ni", "Ni", "Ni", "Ni", "Ni", "Ni", "Ni", "Ni", "Si", "Si", "Si", "Si", "Si", "Si", "Si", "Si", "Ni", "Ni", "Ni", "Ni", "Ni", "Ni", "Ni", "Ni", "Ni", "Ni", "Ni", "Ni", "Ni", "Ni", "Ni", "Ni", "Si", "Si", "Si", "Si", "Si", "Si", "Si", "Si", "Ni", "Ni", "Ni", "Ni", "Ni", "Ni", "Ni", "Ni", "Ni", "Ni", "Ni", "Ni", "Ni", "Ni", "Ni", "Ni", "Si", "Si", "Si", "Si", "Si", "Si", "Si", "Si", "Ni", "Ni", "Ni", "Ni", "Ni", "Ni", "Ni", "Ni", "Ni", "Ni", "Ni", "Ni", "Ni", "Ni", "Ni", "Ni", "Si", "Si", "Si", "Si", "Ti", "Ti", "Ti", "Ti", "Ti", "Ti", "Ti", "Ti", "Ti", "Ti", "Ti", "Ti", "Ti", "Ti", "Ti", "Ti", "Ti", "Ti", "Ti", "Ti", "Ti", "Ti", "Ti", "Ti", "Ti", "Ti", "Ti", "Ti", "Ti", "Ti", "Ti", "Ti", "Ti", "Ti", "Ti", "Ti", "Ti", "Ti", "Ti", "Ti", "Ti", "Ti", "Ti", "Ti", "Ti", "Ti", "Ti", "Ti", "Ti", "Ti", "Ti", "Ti", "Ti", "Ti", "Ti", "Ti", "Ti", "Ti", "Ti", "Ti", "Ti", "Ti", "Ti", "Ti"], "positions_angstrom": [[-10.465, -2.66, 5.5], [-10.465, 4.337, 5.5], [-14.896, -0.834, 5.505], [-6.028, -0.834, 5.505], [-12.64, -1.402, 5.677], [-3.772, -1.402, 5.677], [-8.207, 4.902, 5.678], [-8.207, -2.094, 5.678], [-5.788, 3.937, 5.796], [-5.788, -3.06, 5.796], [-10.222, -0.432, 5.795], [-1.353, -0.432, 5.795], [-12.26, -3.896, 6.119], [-12.26, 3.1, 6.119], [-7.825, 0.4, 6.119], [-16.694, 0.4, 6.119], [-5.504, 1.392, 6.186], [-14.372, 1.392, 6.186], [-9.936, -4.884, 6.185], [-9.936, 2.112, 6.185], [-3.207, 0.841, 6.126], [-12.076, 0.841, 6.126], [-7.64, 2.659, 6.125], [-7.64, -4.338, 6.125], [-13.454, -2.676, 7.607], [-4.586, -2.676, 7.607], [-9.021, -0.822, 7.606], [-9.021, 6.175, 7.606], [-11.232, -2.039, 7.647], [-11.232, 4.958, 7.647], [-15.668, -1.458, 7.648], [-6.799, -1.458, 7.648], [-8.898, -3.11, 7.784], [-8.898, 3.887, 7.784], [-13.333, -0.388, 7.783], [-4.464, -0.388, 7.783], [-6.468, 3.054, 8.124], [-6.468, -3.942, 8.124], [-2.033, 0.445, 8.124], [-10.902, 0.445, 8.124], [-8.604, 1.446, 8.273], [-8.604, -5.551, 8.273], [-4.169, 2.053, 8.274], [-13.038, 2.053, 8.274], [-6.369, 0.784, 8.234], [-15.237, 0.784, 8.234], [-10.803, -4.281, 8.233], [-10.803, 2.716, 8.233], [-7.666, 4.295, 9.642], [-7.666, -2.701, 9.642], [-12.101, -0.797, 9.642], [-3.232, -0.797, 9.642], [-14.315, -2.051, 9.647], [-5.446, -2.051, 9.647], [-9.88, -1.447, 9.647], [-9.88, 5.55, 9.647], [-12.0, -3.079, 9.795], [-12.0, 3.918, 9.795], [-16.434, -0.419, 9.795], [-7.565, -0.419, 9.795], [-9.552, -3.908, 10.158], [-9.565, 3.078, 10.17], [-5.119, 0.434, 10.158], [-14.009, 0.413, 10.176], [-2.799, 1.475, 10.274], [-11.719, 1.476, 10.336], [-7.246, 2.061, 10.32], [-7.268, -4.951, 10.323], [-9.461, -6.211, 10.288], [-9.496, 0.798, 10.257], [-5.028, 2.732, 10.317], [-13.921, 2.723, 10.315], [-15.193, -0.806, 11.787], [-6.314, -0.785, 11.716], [-10.712, -2.707, 11.746], [-10.773, 4.23, 11.763], [-12.973, -1.497, 11.692], [-4.066, -1.544, 11.584], [-8.544, 4.907, 11.718], [-8.503, -2.018, 11.708], [-6.178, 3.938, 11.932], [-6.21, -3.052, 11.944], [-10.719, -0.413, 11.769], [-1.77, -0.476, 11.823], [-12.599, -3.893, 12.233], [-12.712, 3.058, 12.275], [-8.196, 0.462, 12.108], [-17.103, 0.376, 12.224], [-10.31, -4.99, 12.291], [-10.318, 2.015, 12.363], [-5.85, 1.499, 12.321], [-14.821, 1.454, 12.322], [-3.597, 0.803, 12.284], [-12.607, 0.744, 12.379], [-8.091, 2.717, 12.43], [-8.132, -4.269, 12.4], [-9.447, -0.728, 13.604], [-9.459, 6.1, 13.794], [-13.782, -2.848, 13.968], [-5.091, -2.713, 14.005], [-7.27, 5.351, 13.86], [-7.226, -1.332, 13.9], [-11.52, -1.936, 13.802], [-2.907, -1.987, 13.733], [-9.198, -2.944, 14.064], [-9.415, 3.83, 13.989], [-13.661, -0.604, 13.998], [-4.868, -0.463, 13.572], [-6.821, 2.995, 14.331], [-6.923, -4.018, 14.336], [-2.415, 0.318, 14.252], [-11.262, 0.538, 14.252], [-4.356, 1.904, 14.374], [-13.577, 1.851, 14.388], [-9.026, -5.507, 14.364], [-8.85, 1.358, 14.423], [-11.082, -4.244, 14.31], [-11.46, 2.841, 14.32], [-6.511, 0.776, 14.434], [-15.695, 0.536, 14.286], [-7.69, 0.686, 16.627], [-4.705, -0.526, 16.024], [-1.99, -1.946, 16.095], [-8.212, 3.749, 16.247], [-9.881, -0.98, 16.16], [-6.966, -2.29, 16.215], [-4.275, -3.563, 16.395], [-10.367, 1.984, 16.444], [-12.135, -2.759, 16.212], [-9.211, -4.014, 16.363], [-6.513, -5.309, 16.528], [-12.671, 0.361, 16.284], [-14.373, -4.559, 16.46], [-11.462, -5.719, 16.474], [-8.621, -7.152, 16.264], [-14.885, -1.489, 16.168], [-9.483, 0.683, 18.65], [-6.474, -0.666, 18.578], [-3.816, -1.739, 18.453], [-10.023, 3.888, 18.506], [-11.609, -1.016, 18.48], [-8.821, -2.156, 18.47], [-6.152, -3.54, 18.598], [-12.232, 2.043, 18.598], [-13.85, -2.695, 18.541], [-11.109, -3.943, 18.574], [-8.378, -5.39, 18.611], [-14.379, 0.211, 18.577], [-7.292, 2.586, 18.618], [-4.448, 1.154, 18.609], [-10.441, -7.21, 18.569], [-16.594, -1.455, 18.5], [-7.589, 0.734, 20.881], [-4.817, -0.578, 20.881], [-2.046, -1.89, 20.881], [-8.143, 3.795, 20.881], [-9.806, -1.015, 20.881], [-7.034, -2.327, 20.881], [-4.263, -3.639, 20.881], [-10.36, 2.046, 20.881], [-12.023, -2.764, 20.881], [-9.251, -4.076, 20.881], [-6.48, -5.388, 20.881], [-12.577, 0.296, 20.881], [-14.24, -4.514, 20.881], [-11.468, -5.826, 20.881], [-8.697, -7.137, 20.881], [-14.794, -1.453, 20.881], [-9.251, 0.588, 23.194], [-6.48, -0.724, 23.194], [-3.709, -2.036, 23.194], [-9.806, 3.649, 23.194], [-11.468, -1.161, 23.194], [-8.697, -2.473, 23.194], [-5.926, -3.785, 23.194], [-12.023, 1.9, 23.194], [-13.686, -2.91, 23.194], [-10.914, -4.222, 23.194], [-8.143, -5.534, 23.194], [-14.24, 0.151, 23.194], [-7.034, 2.337, 23.194], [-4.263, 1.025, 23.194], [-10.36, -7.283, 23.194], [-16.457, -1.598, 23.194]]}, "structure_relaxed_by_DFT": {"cell_angstrom": [[-8.869, 6.997, 0.0], [-8.869, -6.997, 0.0], [0.0, 0.0, 28.694]], "elements": ["Si", "Si", "Si", "Si", "Ni", "Ni", "Ni", "Ni", "Ni", "Ni", "Ni", "Ni", "Ni", "Ni", "Ni", "Ni", "Ni", "Ni", "Ni", "Ni", "Si", "Si", "Si", "Si", "Si", "Si", "Si", "Si", "Ni", "Ni", "Ni", "Ni", "Ni", "Ni", "Ni", "Ni", "Ni", "Ni", "Ni", "Ni", "Ni", "Ni", "Ni", "Ni", "Si", "Si", "Si", "Si", "Si", "Si", "Si", "Si", "Ni", "Ni", "Ni", "Ni", "Ni", "Ni", "Ni", "Ni", "Ni", "Ni", "Ni", "Ni", "Ni", "Ni", "Ni", "Ni", "Si", "Si", "Si", "Si", "Si", "Si", "Si", "Si", "Ni", "Ni", "Ni", "Ni", "Ni", "Ni", "Ni", "Ni", "Ni", "Ni", "Ni", "Ni", "Ni", "Ni", "Ni", "Ni", "Si", "Si", "Si", "Si", "Si", "Si", "Si", "Si", "Ni", "Ni", "Ni", "Ni", "Ni", "Ni", "Ni", "Ni", "Ni", "Ni", "Ni", "Ni", "Ni", "Ni", "Ni", "Ni", "Si", "Si", "Si", "Si", "Ti", "Ti", "Ti", "Ti", "Ti", "Ti", "Ti", "Ti", "Ti", "Ti", "Ti", "Ti", "Ti", "Ti", "Ti", "Ti", "Ti", "Ti", "Ti", "Ti", "Ti", "Ti", "Ti", "Ti", "Ti", "Ti", "Ti", "Ti", "Ti", "Ti", "Ti", "Ti", "Ti", "Ti", "Ti", "Ti", "Ti", "Ti", "Ti", "Ti", "Ti", "Ti", "Ti", "Ti", "Ti", "Ti", "Ti", "Ti", "Ti", "Ti", "Ti", "Ti", "Ti", "Ti", "Ti", "Ti", "Ti", "Ti", "Ti", "Ti", "Ti", "Ti", "Ti", "Ti"], "positions_angstrom": [[-10.465, -2.66, 5.5], [-10.465, 4.337, 5.5], [-14.896, -0.834, 5.505], [-6.028, -0.834, 5.505], [-12.64, -1.402, 5.677], [-3.772, -1.402, 5.677], [-8.207, 4.902, 5.678], [-8.207, -2.094, 5.678], [-5.788, 3.937, 5.796], [-5.788, -3.06, 5.796], [-10.222, -0.432, 5.795], [-1.353, -0.432, 5.795], [-12.26, -3.896, 6.119], [-12.26, 3.1, 6.119], [-7.825, 0.4, 6.119], [-16.694, 0.4, 6.119], [-5.504, 1.392, 6.186], [-14.372, 1.392, 6.186], [-9.936, -4.884, 6.185], [-9.936, 2.112, 6.185], [-3.207, 0.841, 6.126], [-12.076, 0.841, 6.126], [-7.64, 2.659, 6.125], [-7.64, -4.338, 6.125], [-13.454, -2.676, 7.607], [-4.586, -2.676, 7.607], [-9.021, -0.822, 7.606], [-9.021, 6.175, 7.606], [-11.232, -2.039, 7.647], [-11.232, 4.958, 7.647], [-15.668, -1.458, 7.648], [-6.799, -1.458, 7.648], [-8.898, -3.11, 7.784], [-8.898, 3.887, 7.784], [-13.333, -0.388, 7.783], [-4.464, -0.388, 7.783], [-6.468, 3.054, 8.124], [-6.468, -3.942, 8.124], [-2.033, 0.445, 8.124], [-10.902, 0.445, 8.124], [-8.604, 1.446, 8.273], [-8.604, -5.551, 8.273], [-4.169, 2.053, 8.274], [-13.038, 2.053, 8.274], [-6.369, 0.784, 8.234], [-15.237, 0.784, 8.234], [-10.803, -4.281, 8.233], [-10.803, 2.716, 8.233], [-7.666, 4.295, 9.642], [-7.666, -2.701, 9.642], [-12.101, -0.797, 9.642], [-3.232, -0.797, 9.642], [-14.315, -2.051, 9.647], [-5.446, -2.051, 9.647], [-9.88, -1.447, 9.647], [-9.88, 5.55, 9.647], [-12.0, -3.079, 9.795], [-12.0, 3.918, 9.795], [-16.434, -0.419, 9.795], [-7.565, -0.419, 9.795], [-9.55, -3.912, 10.134], [-9.56, 3.075, 10.145], [-5.111, 0.443, 10.136], [-14.006, 0.416, 10.152], [-2.772, 1.449, 10.281], [-11.693, 1.444, 10.323], [-7.222, 2.084, 10.317], [-7.242, -4.926, 10.322], [-9.415, -6.195, 10.334], [-9.45, 0.813, 10.299], [-4.981, 2.722, 10.365], [-13.878, 2.703, 10.348], [-15.19, -0.833, 11.736], [-6.293, -0.802, 11.678], [-10.723, -2.681, 11.696], [-10.772, 4.257, 11.714], [-12.945, -1.458, 11.669], [-4.047, -1.498, 11.583], [-8.526, 4.872, 11.704], [-8.491, -2.061, 11.692], [-6.145, 3.931, 11.946], [-6.186, -3.071, 11.934], [-10.675, -0.401, 11.791], [-1.737, -0.461, 11.839], [-12.568, -3.864, 12.261], [-12.68, 3.083, 12.27], [-8.162, 0.442, 12.125], [-17.068, 0.35, 12.237], [-10.265, -4.928, 12.292], [-10.294, 2.057, 12.343], [-5.817, 1.471, 12.312], [-14.778, 1.399, 12.318], [-3.55, 0.827, 12.326], [-12.542, 0.777, 12.4], [-8.042, 2.694, 12.436], [-8.064, -4.309, 12.431], [-9.408, -0.742, 13.625], [-9.43, 6.082, 13.805], [-13.772, -2.831, 13.995], [-5.073, -2.698, 13.985], [-7.246, 5.362, 13.838], [-7.187, -1.339, 13.821], [-11.509, -1.956, 13.795], [-2.876, -1.999, 13.714], [-9.167, -2.956, 14.045], [-9.388, 3.828, 13.948], [-13.644, -0.593, 13.937], [-4.841, -0.466, 13.591], [-6.81, 2.994, 14.344], [-6.87, -4.02, 14.359], [-2.364, 0.308, 14.272], [-11.2, 0.546, 14.264], [-4.315, 1.914, 14.377], [-13.524, 1.862, 14.381], [-8.969, -5.522, 14.364], [-8.818, 1.367, 14.414], [-11.03, -4.269, 14.337], [-11.422, 2.845, 14.327], [-6.476, 0.772, 14.428], [-15.625, 0.527, 14.327], [-7.695, 0.742, 16.58], [-4.71, -0.494, 16.053], [-2.006, -1.919, 16.087], [-8.24, 3.838, 16.229], [-9.879, -0.979, 16.166], [-6.966, -2.235, 16.178], [-4.267, -3.537, 16.36], [-10.354, 2.009, 16.441], [-12.096, -2.809, 16.207], [-9.175, -4.007, 16.354], [-6.489, -5.297, 16.534], [-12.656, 0.351, 16.275], [-14.352, -4.539, 16.446], [-11.403, -5.732, 16.462], [-8.565, -7.142, 16.252], [-14.843, -1.525, 16.158], [-9.482, 0.666, 18.596], [-6.484, -0.643, 18.525], [-3.838, -1.759, 18.433], [-10.049, 3.877, 18.478], [-11.608, -1.034, 18.437], [-8.83, -2.156, 18.444], [-6.172, -3.526, 18.53], [-12.266, 2.038, 18.533], [-13.864, -2.676, 18.515], [-11.112, -3.953, 18.55], [-8.382, -5.429, 18.56], [-14.392, 0.182, 18.53], [-7.311, 2.596, 18.559], [-4.415, 1.124, 18.562], [-10.435, -7.252, 18.521], [-16.594, -1.453, 18.478], [-7.578, 0.725, 20.824], [-4.807, -0.587, 20.824], [-2.036, -1.899, 20.824], [-8.133, 3.786, 20.824], [-9.796, -1.024, 20.824], [-7.024, -2.336, 20.824], [-4.253, -3.648, 20.824], [-10.35, 2.037, 20.824], [-12.013, -2.773, 20.824], [-9.241, -4.085, 20.824], [-6.47, -5.397, 20.824], [-12.567, 0.288, 20.824], [-14.23, -4.523, 20.824], [-11.458, -5.834, 20.824], [-8.687, -7.146, 20.824], [-14.784, -1.462, 20.824], [-9.241, 0.579, 23.137], [-6.47, -0.733, 23.137], [-3.698, -2.045, 23.137], [-9.796, 3.64, 23.137], [-11.458, -1.17, 23.137], [-8.687, -2.482, 23.137], [-5.916, -3.794, 23.137], [-12.013, 1.891, 23.137], [-13.676, -2.919, 23.137], [-10.904, -4.231, 23.137], [-8.133, -5.543, 23.137], [-14.23, 0.142, 23.137], [-7.024, 2.328, 23.137], [-4.253, 1.016, 23.137], [-10.35, -7.292, 23.137], [-16.447, -1.607, 23.137]]}, "notes_on_the_results": {"warnings": ["The ceramic itself would cleave for less than the work of adhesion, at 4.37 J/m².", "By PET-MAD's energies of known phases, these two would react, by 0.38 eV an atom. This is their contact before any new phase has grown."]}, "run_times": ["search of a film's placings with PET-MAD (184 atoms): 152 s on 16 vCPUs (AMD EPYC).", "r²SCAN+rVV10 relaxation of a slab (184 atoms): 429 s on 60 vCPUs (Intel Xeon).", "r²SCAN+rVV10 relaxation of a slab, 4 runs (64 to 120 atoms): 113 to 637 s each on 16 vCPUs (AMD EPYC, Intel Xeon)."]}